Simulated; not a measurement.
{"material": "amorphous Hf₄₂Ti₃₁Ta₂₇ oxide", "nominal_atomic_percent": {"Hf": 13.4, "O": 68.1, "Ta": 8.61, "Ti": 9.89}, "how_its_cells_were_made": "The learned potential PET-MAD-S 1.6 cooled 6 melts of about 98 atoms (starting temperature 4400 to 4500 K) at 97 to 290 K/ps, with its pressure corrected to DFT's, to 45% of their starting temperature, and then to 300 K in a few ps. VASP, in r²SCAN+rVV10 without spin, then relaxed each glass's atoms and volume at 0 K. Springs kept the hot anions from pairing. So fast a quench leaves more disorder than a real glass has, and the composition may really crystallise or unmix.", "cell": "Number 2 of 6. One cell's values scatter about the glass's.", "atoms_in_the_cell": {"Hf": 13, "O": 66, "Ta": 8, "Ti": 10}, "structure": {"method": "A learned potential's quench, last relaxed in r²SCAN+rVV10 by our DFT code.", "cubic_cell_side_angstrom": 10.548, "positions_angstrom": {"Hf": [[4.15, 3.62, 8.29], [1.25, 1.67, 9.81], [8.84, 9.03, 6.04], [3.54, 6.73, 6.79], [1.5, 6.23, 9.24], [9.2, 3.69, 4.06], [2.59, 3.75, 4.6], [7.06, 5.77, 5.38], [9.35, 1.87, 1.27], [1.1, 9.61, 7.7], [7.29, 3.71, 9.6], [9.93, 5.61, 1.11], [7.99, 9.21, 0.07]], "O": [[2.35, 7.92, 8.07], [9.05, 5.32, 5.39], [7.89, 5.28, 8.18], [7.61, 2.28, 0.47], [2.96, 5.3, 8.23], [2.34, 9.4, 1.33], [9.54, 7.97, 0.93], [4.56, 3.44, 3.94], [6.22, 6.75, 3.82], [6.64, 3.92, 6.02], [9.72, 10.11, 10.03], [10.23, 2.73, 10.22], [0.29, 6.04, 7.24], [8.59, 1.87, 3.24], [0.01, 10.44, 5.93], [5.48, 6.17, 6.74], [7.98, 5.02, 0.5], [1.76, 1.88, 3.56], [3.17, 6.78, 0.01], [0.56, 4.49, 4.36], [0.36, 1.09, 8.09], [5.51, 9.94, 6.78], [8.21, 2.54, 8.25], [7.68, 7.62, 9.29], [6.1, 0.8, 2.04], [2.57, 10.21, 6.5], [8.08, 9.5, 4.17], [9.58, 7.62, 4.64], [8.67, 6.36, 2.6], [4.74, 8.81, 0.83], [0.8, 0.89, 1.2], [6.48, 1.21, 4.79], [3.61, 1.55, 1.31], [3.88, 8.15, 5.5], [7.34, 4.4, 3.65], [5.35, 9.46, 3.72], [9.38, 2.49, 5.65], [8.05, 0.09, 6.97], [8.66, 10.39, 1.77], [5.58, 6.33, 1.38], [7.76, 7.4, 6.63], [2.35, 5.65, 5.51], [1.3, 5.13, 0.42], [5.5, 2.28, 9.64], [3.43, 7.38, 2.8], [9.99, 8.42, 7.62], [7.18, 8.46, 1.87], [2.71, 2.77, 9.25], [2.74, 4.53, 2.68], [1.35, 7.84, 5.01], [6.94, 10.46, 9.53], [1.79, 10.19, 9.56], [9.81, 3.78, 2.08], [3.88, 3.76, 6.29], [9.99, 6.08, 9.63], [0.94, 6.66, 2.47], [1.15, 8.0, 10.23], [0.2, 9.16, 2.73], [2.59, 10.0, 3.82], [1.6, 2.46, 6.0], [5.61, 4.86, 9.14], [4.18, 10.23, 9.19], [4.81, 7.65, 8.78], [3.81, 1.23, 5.11], [5.18, 2.0, 7.31], [5.78, 3.79, 1.44]], "Ta": [[0.36, 6.14, 5.36], [5.33, 7.9, 2.47], [4.36, 9.93, 5.27], [8.98, 8.28, 2.87], [5.39, 2.69, 5.39], [5.6, 0.44, 8.38], [3.27, 8.69, 10.18], [9.26, 1.5, 7.16]], "Ti": [[2.39, 0.7, 2.26], [1.7, 0.91, 5.28], [6.84, 5.23, 2.04], [2.49, 5.91, 1.71], [5.46, 2.11, 1.0], [0.42, 9.36, 0.65], [7.33, 0.51, 3.32], [1.83, 8.31, 3.36], [9.02, 6.67, 8.2], [6.16, 6.6, 8.47]]}}, "density": {"method": "The volume that VASP's r²SCAN+rVV10 gave after the learned potential's quench.", "known_error": "It was 4% from the measured density (root mean square) in 45 oxide glasses and dense films.", "g_per_cm3": 7.5}, "thermal_conductivity": {"method": "Calculated by the harmonic theory of Allen and Feldman, in r²SCAN+rVV10 without spin, by our plane-wave PAW DFT code. That relaxed the cell's atoms again at its volume, to 0.003 eV/Å, and found its force constants by perturbation theory, at 500 eV and Γ. They were interpolated to 4×4×4 wavevectors, with the long-ranged forces of the Born charges. A mode's diffusivity sums its couplings to the others by the heat flux, and we gave that sum's delta function a Gaussian's standard deviation of 1.2 meV, which is four spacings of the lower half of the modes. The modes have Bose–Einstein statistics, and the structure is frozen at every temperature. Anharmonicity, the long free paths of sound waves, any electrons' heat and a film's interfaces are left out.", "known_error": "It usually reads low, and it failed its check on films. For about 55 bulk oxide glasses at room temperature, it gave a median 0.8 of the measured value, and 0.65 to 1.1 for eight in ten. About a quarter of those were measured as diffusivities, which we multiplied by our own heat capacities. For 19 oxide and nitride films the median was 0.8 too, but that range was 0.5 to 1.6, and it predicted the changes between one laboratory's films no better than assuming none. In–Zn and In–Ga–Zn oxides read 0.45 to 0.75, and no oxide of Hf or Zr could be checked. Other temperatures are nearly unchecked, and the cold values can be much lower still, as Si₃N₄'s was at 100 K.", "cautions": ["Some of these results are doubtful; see the notes after them."], "at_300_k_w_per_m_k": 0.826, "along_x_y_and_z_at_300_k_w_per_m_k": [0.871, 0.781, 0.826], "by_temperature_w_per_m_k": {"100 K": 0.405, "150 K": 0.56, "200 K": 0.677, "250 K": 0.763, "300 K": 0.826, "400 K": 0.907, "500 K": 0.954, "600 K": 0.982}, "notes_on_the_results": {"cautions": ["In this cell, some interpolated modes away from Γ are imaginary, and are left out."]}}, "dielectric_response": {"method": "Perturbation theory in r²SCAN+rVV10 by our DFT code, on a shifted 2×2×2 mesh, with the ions' part from the harmonic modes at Γ. One soft mode can dominate that part in a cell.", "known_error": "These weren't themselves checked against measurements. In 356 oxide cells both constants were a median 2% above those of a method in VASP, whose static constant erred by about 25% against measured oxides. That one was 1.6 to 1.8 times too high for five of nine films with much La or Zr, and only 0.4 to 0.6 of the four highest measured constants, those of Nb₂O₅, SrTa₂O₆, LaLuO₃ and a bismuth borate.", "electronic_dielectric_constant": 4.77, "static_dielectric_constant": 24.4, "mean_born_charges_e": {"Hf": 5.25, "O": -2.51, "Ta": 6.23, "Ti": 4.77}}, "notes_on_the_results": {"remarks": ["1 of the 6 melts showed Bragg peaks at first, and ended amorphous only when cooled again, faster."]}, "run_times": ["r²SCAN+rVV10 relaxation, perturbation theory with a field and Allen–Feldman sums in our DFT code (97 atoms): 577 s on 16 vCPUs (AMD EPYC)."]}